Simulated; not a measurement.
{"formula": "C8H12N2O3", "space_group": "P-1", "property": "electric field gradients and quadrupole couplings", "method": {"name": "r²SCAN+rVV10", "program": "dft", "known_error": "In our tests on 74 crystals, 83 quadrupole couplings of various elements lay typically 10% from the measured ones, and within 25% four times in five, though small ones can be far off."}, "notes": ["The gradients are for atoms at rest. Vzz is the tensor's principal value of largest size. A coupling is the size of eQVzz/h, for the isotope's tabulated quadrupole moment Q (Stone, IAEA, INDC(NDS)-0833, 2021). A site's number counts its element's sites in the structure's order.", "Our tests had no ²H, and no ¹⁴N in a molecule. Where water or a CH₃, NH₃ or NH₄ group turns, a measured coupling is an average, and can be far smaller.", "The remaining notes are on the crystal's structure and ground state.", "In a crystal of molecules, the gap in r²SCAN+rVV10 was typically 35 to 45% narrower than by G₀W₀ in our tests."], "caution": "Some of these results are doubtful; see the notes after them.", "structure": {"cell": {"a": 6.789, "b": 7.317, "c": 9.079, "alpha": 97.39, "beta": 93.5, "gamma": 109.06}, "sites": [["C", "2i", 0.1579, 0.2666, 0.0463], ["C", "2i", 0.1972, 0.4411, 0.1414], ["C", "2i", 0.1909, 0.2679, 0.8972], ["C", "2i", 0.2832, 0.8506, 0.3081], ["C", "2i", 0.2723, 0.6164, 0.0858], ["C", "2i", 0.2616, 0.4431, 0.8421], ["C", "2i", 0.3242, 0.0633, 0.3576], ["C", "2i", 0.2928, 0.4536, 0.6827], ["H", "2i", 0.101, 0.1304, 0.0903], ["H", "2i", 0.1633, 0.8192, 0.5703], ["H", "2i", 0.1705, 0.4447, 0.2574], ["H", "2i", 0.1633, 0.1344, 0.8193], ["H", "2i", 0.1726, 0.087, 0.3552], ["H", "2i", 0.2142, 0.8311, 0.7416], ["H", "2i", 0.1992, 0.5312, 0.6336], ["H", "2i", 0.2449, 0.3053, 0.6214], ["H", "2i", 0.3965, 0.1038, 0.4728], ["H", "2i", 0.3797, 0.91, 0.1017], ["H", "2i", 0.4226, 0.1539, 0.2861], ["H", "2i", 0.4567, 0.5304, 0.6697], ["O", "2i", 0.1352, 0.8735, 0.6675], ["O", "2i", 0.2151, 0.7263, 0.3885], ["O", "2i", 0.3705, 0.7833, 0.8888], ["N", "2i", 0.3029, 0.615, 0.9373], ["N", "2i", 0.3213, 0.8022, 0.1642]], "relaxed_in": "r²SCAN+rVV10", "starting_structure": "a measured one from the Crystallography Open Database"}, "values": {"sites": {"C1": {"Vzz_1e21_V_per_m2": 3.3, "asymmetry": 0.09}, "C2": {"Vzz_1e21_V_per_m2": 2.43, "asymmetry": 0.73}, "C3": {"Vzz_1e21_V_per_m2": 2.65, "asymmetry": 0.34}, "C4": {"Vzz_1e21_V_per_m2": 3.76, "asymmetry": 0.78}, "C5": {"Vzz_1e21_V_per_m2": -2.01, "asymmetry": 0.59}, "C6": {"Vzz_1e21_V_per_m2": -3.03, "asymmetry": 0.16}, "C7": {"Vzz_1e21_V_per_m2": 1.23, "asymmetry": 0.42}, "C8": {"Vzz_1e21_V_per_m2": 1.24, "asymmetry": 0.34}, "H1": {"Vzz_1e21_V_per_m2": 2.9, "asymmetry": 0.05, "isotope": "2H", "quadrupole_coupling_size_MHz": 0.201, "highest_NQR_line_MHz": 0.153}, "H2": {"Vzz_1e21_V_per_m2": 3.57, "asymmetry": 0.13, "isotope": "2H", "quadrupole_coupling_size_MHz": 0.247, "highest_NQR_line_MHz": 0.193}, "H3": {"Vzz_1e21_V_per_m2": 2.85, "asymmetry": 0.04, "isotope": "2H", "quadrupole_coupling_size_MHz": 0.197, "highest_NQR_line_MHz": 0.149}, "H4": {"Vzz_1e21_V_per_m2": 2.65, "asymmetry": 0.08, "isotope": "2H", "quadrupole_coupling_size_MHz": 0.183, "highest_NQR_line_MHz": 0.141}, "H5": {"Vzz_1e21_V_per_m2": 2.53, "asymmetry": 0.03, "isotope": "2H", "quadrupole_coupling_size_MHz": 0.175, "highest_NQR_line_MHz": 0.132}, "H6": {"Vzz_1e21_V_per_m2": 3.57, "asymmetry": 0.12, "isotope": "2H", "quadrupole_coupling_size_MHz": 0.247, "highest_NQR_line_MHz": 0.192}, "H7": {"Vzz_1e21_V_per_m2": 2.78, "asymmetry": 0.03, "isotope": "2H", "quadrupole_coupling_size_MHz": 0.192, "highest_NQR_line_MHz": 0.146}, "H8": {"Vzz_1e21_V_per_m2": 2.8, "asymmetry": 0.05, "isotope": "2H", "quadrupole_coupling_size_MHz": 0.194, "highest_NQR_line_MHz": 0.148}, "H9": {"Vzz_1e21_V_per_m2": 2.84, "asymmetry": 0.05, "isotope": "2H", "quadrupole_coupling_size_MHz": 0.196, "highest_NQR_line_MHz": 0.15}, "H10": {"Vzz_1e21_V_per_m2": 3.2, "asymmetry": 0.16, "isotope": "2H", "quadrupole_coupling_size_MHz": 0.221, "highest_NQR_line_MHz": 0.175}, "H11": {"Vzz_1e21_V_per_m2": 2.67, "asymmetry": 0.06, "isotope": "2H", "quadrupole_coupling_size_MHz": 0.185, "highest_NQR_line_MHz": 0.141}, "H12": {"Vzz_1e21_V_per_m2": 2.8, "asymmetry": 0.03, "isotope": "2H", "quadrupole_coupling_size_MHz": 0.194, "highest_NQR_line_MHz": 0.147}, "O1": {"Vzz_1e21_V_per_m2": -13.4, "asymmetry": 0.86, "isotope": "17O", "quadrupole_coupling_size_MHz": 8.29, "highest_NQR_line_MHz": 2.24}, "O2": {"Vzz_1e21_V_per_m2": -15.0, "asymmetry": 0.18, "isotope": "17O", "quadrupole_coupling_size_MHz": 9.29, "highest_NQR_line_MHz": 2.77}, "O3": {"Vzz_1e21_V_per_m2": 26.1, "asymmetry": 0.36, "isotope": "17O", "quadrupole_coupling_size_MHz": 16.2, "highest_NQR_line_MHz": 4.73}, "N1": {"Vzz_1e21_V_per_m2": 4.61, "asymmetry": 0.85, "Vzz_axis": "towards a neighbouring O", "isotope": "14N", "quadrupole_coupling_size_MHz": 2.28, "highest_NQR_line_MHz": 2.19}, "N2": {"Vzz_1e21_V_per_m2": -6.67, "asymmetry": 0.49, "Vzz_axis": "at 88° to the line to its nearest atom, an H", "isotope": "14N", "quadrupole_coupling_size_MHz": 3.3, "highest_NQR_line_MHz": 2.88}}}, "ground_state": {"method": "r²SCAN+rVV10", "program": "dft", "energy_above_hull_meV_per_atom": 200, "magnetic_order": "none"}, "notes_on_the_results": {"notes": ["By Löwdin's projections, N1's p orbital along the axis of Vzz holds 1.02 electrons, and the two across it 1.28 each on average; N2's p orbital along the axis of Vzz holds 1.58 electrons, and the two across it 1.24 each on average. These counts move charge from anions to cations, so they compare only between sites with like neighbours, and to about 0.03 electron. In our tests such counts followed large changes of a gradient, but not always those of about 10%.", "Where the asymmetry is near 1, Vzz's sign and axis say little.", "The remaining notes are on the crystal's structure and ground state.", "Its volume ends 9% smaller and its cell's b ends 7% shorter than in the measured structure from which it began. The calculation leaves out thermal and zero-point expansion."]}, "run_times": {"this_property": ["r²SCAN+rVV10 single point with electric field gradients (50 atoms, 100 k-points): 21 s on 16 vCPUs (Intel Xeon).", "r²SCAN+rVV10 single point (50 atoms, 100 k-points): 35 s on 16 vCPUs (Intel Xeon).", "Together these used 15 vCPU-minutes."]}}